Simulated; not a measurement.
{"series": "Core levels of the products of the adsorption of acetone on the metals, nitrides and oxides that meet in selective deposition", "what_changes": "the surface", "about": "These values are gathered from the members' own records, and the series may have further members that aren't given here. A pair of members is compared in the methods that have both. The methods disagree on it if two put it in opposite orders, each by more than any stated margin, and it's otherwise too close to tell if one is within that margin. Signs are counted likewise. A percentage is null where the mean size is within the margin. Agreement between methods doesn't show that they're right.", "quantities": [{"quantity": "O 1s binding energy from the clean face's vacuum level, in eV", "methods_and_checks": ["Plane-wave PAW DFT in VASP 6.6.1, as the difference of total energies with and without a core hole, corrected on a surface for the hole's periodic images. Each functional takes the same structure, which r²SCAN+rVV10 in our DFT code relaxed, mostly from a learned potential's proposal. Each element's binding energies are tied to one measured line, so the functionals' agreement on their size shows little, and it's their changes between members that test them. The runs have a frozen core, and on our test molecules r²SCAN's 2p shifts of Al, Si, P and S were on average 6 to 7% larger than all-electron PySCF's, by up to 0.6 eV, and some metals' were off by as large a share or more. A small shift whose initial- and final-state parts nearly cancel can be off by a larger one. A member with unlike atoms of an element gives the sort that its note names. Unless the quantity names an element, that atom can be of another element from one member to the next, as the one that binds comes first. Outside metals each face has its own zero, its vacuum level, so a change of binding energy between faces includes that of their potentials, and spectra wouldn't show it as it stands. Members can differ in their site and coverage, and their own records have the known errors."], "members": [{"member": "Si(100)-(2×1), with one H on each dimer atom", "note": "1s of O in C3H7O, bonded to C, and to Si of the surface", "r²SCAN": 536.08, "HSE06": 536.02, "PBEsol": 536.15}, {"member": "amorphous SiO₂ with 4.1 OH per nm²", "note": "1s of O in C3H6O, bonded to C, and to Si of the surface; its sort is unchecked against measurements", "r²SCAN": 538.41, "HSE06": 538.42, "PBEsol": 538.46}, {"member": "amorphous SiO₂ with 4.1 Si–CH₃ per nm²", "note": "1s of O in C3H6O, bonded to C, and to Si of the surface; its sort is unchecked against measurements", "r²SCAN": 537.0, "HSE06": 536.97, "PBEsol": 537.05}, {"member": "α-cristobalite SiO₂(101) with 2.4 OSiMe₃ and 2.4 OH per nm²", "note": "1s of O in C3H6O, bonded to C, and to Si of the surface; its sort is unchecked against measurements", "r²SCAN": 536.27, "HSE06": 536.22, "PBEsol": 536.34}], "agreement": {"margin": 0.1, "all methods": {"on_each_member's_sign": {"agree": 4, "disagree": 0}, "on_each_pair's_order": {"agree": 6, "disagree": 0}}, "HSE06 against r²SCAN": {"on_each_member's_sign": {"agree": 4, "disagree": 0}, "on_each_pair's_order": {"agree": 6, "disagree": 0}, "mean_difference": -0.0325, "mean_absolute_difference_as_percent_of_the_mean_size": 0.0, "mean_absolute_difference_in_changes_between_members_as_percent_of_their_mean_size": 3.0}, "PBEsol against r²SCAN": {"on_each_member's_sign": {"agree": 4, "disagree": 0}, "on_each_pair's_order": {"agree": 6, "disagree": 0}, "mean_difference": 0.06, "mean_absolute_difference_as_percent_of_the_mean_size": 0.0, "mean_absolute_difference_in_changes_between_members_as_percent_of_their_mean_size": 1.0}}}, {"quantity": "shift from free acetone's O bonded to C, in eV", "methods_and_checks": ["Plane-wave PAW DFT in VASP 6.6.1, as the difference of total energies with and without a core hole, corrected on a surface for the hole's periodic images. Each functional takes the same structure, which r²SCAN+rVV10 in our DFT code relaxed, mostly from a learned potential's proposal. Each element's binding energies are tied to one measured line, so the functionals' agreement on their size shows little, and it's their changes between members that test them. The runs have a frozen core, and on our test molecules r²SCAN's 2p shifts of Al, Si, P and S were on average 6 to 7% larger than all-electron PySCF's, by up to 0.6 eV, and some metals' were off by as large a share or more. A small shift whose initial- and final-state parts nearly cancel can be off by a larger one. A member with unlike atoms of an element gives the sort that its note names. Unless the quantity names an element, that atom can be of another element from one member to the next, as the one that binds comes first. Outside metals each face has its own zero, its vacuum level, so a change of binding energy between faces includes that of their potentials, and spectra wouldn't show it as it stands. Members can differ in their site and coverage, and their own records have the known errors."], "members": [{"member": "Si(100)-(2×1), with one H on each dimer atom", "note": "1s of O in C3H7O, bonded to C, and to Si of the surface; counted from free acetone's O bonded to C", "r²SCAN": -1.7, "HSE06": -1.78, "PBEsol": -1.74}, {"member": "amorphous SiO₂ with 4.1 OH per nm²", "note": "1s of O in C3H6O, bonded to C, and to Si of the surface; counted from free acetone's O bonded to C; its sort is unchecked against measurements", "r²SCAN": 0.63, "HSE06": 0.62, "PBEsol": 0.57}, {"member": "amorphous SiO₂ with 4.1 Si–CH₃ per nm²", "note": "1s of O in C3H6O, bonded to C, and to Si of the surface; counted from free acetone's O bonded to C; its sort is unchecked against measurements", "r²SCAN": -0.78, "HSE06": -0.82, "PBEsol": -0.84}, {"member": "α-cristobalite SiO₂(101) with 2.4 OSiMe₃ and 2.4 OH per nm²", "note": "1s of O in C3H6O, bonded to C, and to Si of the surface; counted from free acetone's O bonded to C; its sort is unchecked against measurements", "r²SCAN": -1.51, "HSE06": -1.57, "PBEsol": -1.55}], "agreement": {"margin": 0.1, "all methods": {"on_each_member's_sign": {"agree": 4, "disagree": 0}, "on_each_pair's_order": {"agree": 6, "disagree": 0}}, "HSE06 against r²SCAN": {"on_each_member's_sign": {"agree": 4, "disagree": 0}, "on_each_pair's_order": {"agree": 6, "disagree": 0}, "mean_difference": -0.0475, "mean_absolute_difference_as_percent_of_the_mean_size": 4.1, "mean_absolute_difference_in_changes_between_members_as_percent_of_their_mean_size": 3.0}, "PBEsol against r²SCAN": {"on_each_member's_sign": {"agree": 4, "disagree": 0}, "on_each_pair's_order": {"agree": 6, "disagree": 0}, "mean_difference": -0.05, "mean_absolute_difference_as_percent_of_the_mean_size": 4.3, "mean_absolute_difference_in_changes_between_members_as_percent_of_their_mean_size": 1.0}}}, {"quantity": "C 1s binding energy from the clean face's vacuum level, in eV", "methods_and_checks": ["Plane-wave PAW DFT in VASP 6.6.1, as the difference of total energies with and without a core hole, corrected on a surface for the hole's periodic images. Each functional takes the same structure, which r²SCAN+rVV10 in our DFT code relaxed, mostly from a learned potential's proposal. Each element's binding energies are tied to one measured line, so the functionals' agreement on their size shows little, and it's their changes between members that test them. The runs have a frozen core, and on our test molecules r²SCAN's 2p shifts of Al, Si, P and S were on average 6 to 7% larger than all-electron PySCF's, by up to 0.6 eV, and some metals' were off by as large a share or more. A small shift whose initial- and final-state parts nearly cancel can be off by a larger one. A member with unlike atoms of an element gives the sort that its note names. Unless the quantity names an element, that atom can be of another element from one member to the next, as the one that binds comes first. Outside metals each face has its own zero, its vacuum level, so a change of binding energy between faces includes that of their potentials, and spectra wouldn't show it as it stands. Members can differ in their site and coverage, and their own records have the known errors."], "members": [{"member": "Si(100)-(2×1), with one H on each dimer atom", "note": "1s of C in C3H7O, bonded to H, O and 2 C", "r²SCAN": 290.95, "HSE06": 290.99, "PBEsol": 290.93}, {"member": "amorphous SiO₂ with 4.1 OH per nm²", "note": "1s of C in C3H6O, bonded to O and 2 C, and to O of the surface; its sort is unchecked against measurements", "r²SCAN": 294.38, "HSE06": 294.52, "PBEsol": 294.31}, {"member": "amorphous SiO₂ with 4.1 Si–CH₃ per nm²", "note": "1s of C in C3H6O, bonded to O and 2 C, and to C of the surface; its sort is unchecked against measurements", "r²SCAN": 291.92, "HSE06": 292.01, "PBEsol": 291.96}, {"member": "α-cristobalite SiO₂(101) with 2.4 OSiMe₃ and 2.4 OH per nm²", "note": "1s of C in C3H6O, bonded to O and 2 C, and to C of the surface; its sort is unchecked against measurements", "r²SCAN": 291.21, "HSE06": 291.27, "PBEsol": 291.23}], "agreement": {"margin": 0.1, "all methods": {"on_each_member's_sign": {"agree": 4, "disagree": 0}, "on_each_pair's_order": {"agree": 6, "disagree": 0}}, "HSE06 against r²SCAN": {"on_each_member's_sign": {"agree": 4, "disagree": 0}, "on_each_pair's_order": {"agree": 6, "disagree": 0}, "mean_difference": 0.0825, "mean_absolute_difference_as_percent_of_the_mean_size": 0.0, "mean_absolute_difference_in_changes_between_members_as_percent_of_their_mean_size": 3.0}, "PBEsol against r²SCAN": {"on_each_member's_sign": {"agree": 4, "disagree": 0}, "on_each_pair's_order": {"agree": 6, "disagree": 0}, "mean_difference": -0.0075, "mean_absolute_difference_as_percent_of_the_mean_size": 0.0, "mean_absolute_difference_in_changes_between_members_as_percent_of_their_mean_size": 3.4}}}, {"quantity": "shift from free acetone's C bonded to O and 2 C, in eV", "methods_and_checks": ["Plane-wave PAW DFT in VASP 6.6.1, as the difference of total energies with and without a core hole, corrected on a surface for the hole's periodic images. Each functional takes the same structure, which r²SCAN+rVV10 in our DFT code relaxed, mostly from a learned potential's proposal. Each element's binding energies are tied to one measured line, so the functionals' agreement on their size shows little, and it's their changes between members that test them. The runs have a frozen core, and on our test molecules r²SCAN's 2p shifts of Al, Si, P and S were on average 6 to 7% larger than all-electron PySCF's, by up to 0.6 eV, and some metals' were off by as large a share or more. A small shift whose initial- and final-state parts nearly cancel can be off by a larger one. A member with unlike atoms of an element gives the sort that its note names. Unless the quantity names an element, that atom can be of another element from one member to the next, as the one that binds comes first. Outside metals each face has its own zero, its vacuum level, so a change of binding energy between faces includes that of their potentials, and spectra wouldn't show it as it stands. Members can differ in their site and coverage, and their own records have the known errors."], "members": [{"member": "Si(100)-(2×1), with one H on each dimer atom", "note": "1s of C in C3H7O, bonded to H, O and 2 C; counted from free acetone's C bonded to O and 2 C", "r²SCAN": -2.75, "HSE06": -2.85, "PBEsol": -2.77}, {"member": "amorphous SiO₂ with 4.1 OH per nm²", "note": "1s of C in C3H6O, bonded to O and 2 C, and to O of the surface; counted from free acetone's C bonded to O and 2 C; its sort is unchecked against measurements", "r²SCAN": 0.68, "HSE06": 0.68, "PBEsol": 0.61}, {"member": "amorphous SiO₂ with 4.1 Si–CH₃ per nm²", "note": "1s of C in C3H6O, bonded to O and 2 C, and to C of the surface; counted from free acetone's C bonded to O and 2 C; its sort is unchecked against measurements", "r²SCAN": -1.78, "HSE06": -1.82, "PBEsol": -1.74}, {"member": "α-cristobalite SiO₂(101) with 2.4 OSiMe₃ and 2.4 OH per nm²", "note": "1s of C in C3H6O, bonded to O and 2 C, and to C of the surface; counted from free acetone's C bonded to O and 2 C; its sort is unchecked against measurements", "r²SCAN": -2.49, "HSE06": -2.57, "PBEsol": -2.47}], "agreement": {"margin": 0.1, "all methods": {"on_each_member's_sign": {"agree": 4, "disagree": 0}, "on_each_pair's_order": {"agree": 6, "disagree": 0}}, "HSE06 against r²SCAN": {"on_each_member's_sign": {"agree": 4, "disagree": 0}, "on_each_pair's_order": {"agree": 6, "disagree": 0}, "mean_difference": -0.055, "mean_absolute_difference_as_percent_of_the_mean_size": 2.9, "mean_absolute_difference_in_changes_between_members_as_percent_of_their_mean_size": 3.1}, "PBEsol against r²SCAN": {"on_each_member's_sign": {"agree": 4, "disagree": 0}, "on_each_pair's_order": {"agree": 6, "disagree": 0}, "mean_difference": -0.0075, "mean_absolute_difference_as_percent_of_the_mean_size": 1.9, "mean_absolute_difference_in_changes_between_members_as_percent_of_their_mean_size": 3.4}}}, {"quantity": "shift from free acetone's C bonded to 3 H and C, in eV", "methods_and_checks": ["Plane-wave PAW DFT in VASP 6.6.1, as the difference of total energies with and without a core hole, corrected on a surface for the hole's periodic images. Each functional takes the same structure, which r²SCAN+rVV10 in our DFT code relaxed, mostly from a learned potential's proposal. Each element's binding energies are tied to one measured line, so the functionals' agreement on their size shows little, and it's their changes between members that test them. The runs have a frozen core, and on our test molecules r²SCAN's 2p shifts of Al, Si, P and S were on average 6 to 7% larger than all-electron PySCF's, by up to 0.6 eV, and some metals' were off by as large a share or more. A small shift whose initial- and final-state parts nearly cancel can be off by a larger one. A member with unlike atoms of an element gives the sort that its note names. Unless the quantity names an element, that atom can be of another element from one member to the next, as the one that binds comes first. Outside metals each face has its own zero, its vacuum level, so a change of binding energy between faces includes that of their potentials, and spectra wouldn't show it as it stands. Members can differ in their site and coverage, and their own records have the known errors."], "members": [{"member": "Si(100)-(2×1), with one H on each dimer atom", "note": "1s of C in C3H7O, bonded to 3 H and C; counted from free acetone's C bonded to 3 H and C", "r²SCAN": -1.65, "HSE06": -1.7, "PBEsol": -1.68}, {"member": "amorphous SiO₂ with 4.1 OH per nm²", "note": "1s of C in C3H6O, bonded to 3 H and C; the mean of 1 at -0.69 and 1 at -0.35 in r²SCAN; counted from free acetone's C bonded to 3 H and C; its sort is unchecked against measurements", "r²SCAN": -0.52, "HSE06": -0.53, "PBEsol": -0.58}, {"member": "amorphous SiO₂ with 4.1 Si–CH₃ per nm²", "note": "1s of C in C3H6O, bonded to 3 H and C; counted from free acetone's C bonded to 3 H and C; its sort is unchecked against measurements", "r²SCAN": -1.24, "HSE06": -1.26, "PBEsol": -1.28}, {"member": "α-cristobalite SiO₂(101) with 2.4 OSiMe₃ and 2.4 OH per nm²", "note": "1s of C in C3H6O, bonded to 3 H and C; counted from free acetone's C bonded to 3 H and C; its sort is unchecked against measurements", "r²SCAN": -1.95, "HSE06": -1.99, "PBEsol": -2.0}], "agreement": {"margin": 0.1, "all methods": {"on_each_member's_sign": {"agree": 4, "disagree": 0}, "on_each_pair's_order": {"agree": 6, "disagree": 0}}, "HSE06 against r²SCAN": {"on_each_member's_sign": {"agree": 4, "disagree": 0}, "on_each_pair's_order": {"agree": 6, "disagree": 0}, "mean_difference": -0.03, "mean_absolute_difference_as_percent_of_the_mean_size": 2.2, "mean_absolute_difference_in_changes_between_members_as_percent_of_their_mean_size": 3.0}, "PBEsol against r²SCAN": {"on_each_member's_sign": {"agree": 4, "disagree": 0}, "on_each_pair's_order": {"agree": 6, "disagree": 0}, "mean_difference": -0.045, "mean_absolute_difference_as_percent_of_the_mean_size": 3.4, "mean_absolute_difference_in_changes_between_members_as_percent_of_their_mean_size": 2.1}}}, {"quantity": "shift from the substrate's own line, of a surface atom that the species has changed, in eV", "methods_and_checks": ["Plane-wave PAW DFT in VASP 6.6.1, as the difference of total energies with and without a core hole, corrected on a surface for the hole's periodic images. Each functional takes the same structure, which r²SCAN+rVV10 in our DFT code relaxed, mostly from a learned potential's proposal. Each element's binding energies are tied to one measured line, so the functionals' agreement on their size shows little, and it's their changes between members that test them. The runs have a frozen core, and on our test molecules r²SCAN's 2p shifts of Al, Si, P and S were on average 6 to 7% larger than all-electron PySCF's, by up to 0.6 eV, and some metals' were off by as large a share or more. A small shift whose initial- and final-state parts nearly cancel can be off by a larger one. A member with unlike atoms of an element gives the sort that its note names. Unless the quantity names an element, that atom can be of another element from one member to the next, as the one that binds comes first. Outside metals each face has its own zero, its vacuum level, so a change of binding energy between faces includes that of their potentials, and spectra wouldn't show it as it stands. Members can differ in their site and coverage, and their own records have the known errors."], "members": [{"member": "Si(100)-(2×1), with one H on each dimer atom", "note": "2p3/2 of surface Si bonded to 3 Si, and to O of the species", "r²SCAN": 0.82, "HSE06": 0.82, "PBEsol": 0.73}, {"member": "amorphous SiO₂ with 4.1 OH per nm²", "note": "1s of surface O bonded to Si, and to C of the species; its sort is unchecked against measurements", "r²SCAN": -0.09, "HSE06": -0.07, "PBEsol": -0.03}, {"member": "amorphous SiO₂ with 4.1 Si–CH₃ per nm²", "note": "2p3/2 of surface Si bonded to 3 O, and to O of the species; its sort is unchecked against measurements", "r²SCAN": -0.29, "HSE06": -0.27, "PBEsol": -0.26}, {"member": "α-cristobalite SiO₂(101) with 2.4 OSiMe₃ and 2.4 OH per nm²", "note": "2p3/2 of surface Si bonded to O and 2 C, and to O of the species; its sort is unchecked against measurements", "r²SCAN": -1.77, "HSE06": -1.78, "PBEsol": -1.62}], "agreement": {"margin": 0.1, "all methods": {"on_each_member's_sign": {"agree": 3, "disagree": 0, "too_close_to_tell": 1}, "on_each_pair's_order": {"agree": 6, "disagree": 0}}, "HSE06 against r²SCAN": {"on_each_member's_sign": {"agree": 3, "disagree": 0, "too_close_to_tell": 1}, "on_each_pair's_order": {"agree": 6, "disagree": 0}, "mean_difference": 0.0075, "mean_absolute_difference_as_percent_of_the_mean_size": 1.7, "mean_absolute_difference_in_changes_between_members_as_percent_of_their_mean_size": 1.4}, "PBEsol against r²SCAN": {"on_each_member's_sign": {"agree": 3, "disagree": 0, "too_close_to_tell": 1}, "on_each_pair's_order": {"agree": 6, "disagree": 0}, "mean_difference": 0.0375, "mean_absolute_difference_as_percent_of_the_mean_size": 11.1, "mean_absolute_difference_in_changes_between_members_as_percent_of_their_mean_size": 9.4}}}]}